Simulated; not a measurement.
{"formula": "Na3Li2PuO6", "space_group": "C2/m", "property": "effective masses", "method": {"name": "r²SCAN without spin–orbit coupling or phonons, as the bare bands' conductivity masses, averaged over each edge's carriers at 300 K", "program": "The DFT code and BoltzTraP2 26.3.1"}, "notes": ["A carrier's mass is the harmonic mean over directions.", "The distance to the next band is the least at one k-point, among the states within 0.1 eV of the edge.", "A density-of-states mass is that of one band with both spins which would hold as many carriers.", "The moments are held in their order, which a real crystal may have lost at 300 K. Another order, even of nearly the same energy, can halve or double a heavy mass.", "In reality an actinide's 5f bands are much changed by spin–orbit coupling and by correlation, which are left out, so the figures for any edge that is made of them are only a rough guide.", "Coordinates of k are in the reciprocal axes of the conventional cell.", "The remaining notes are on the crystal's structure and ground state.", "A partly filled 5f shell has several states in r²SCAN, and a calculation can end in one that is up to 0.1 eV per atom above the lowest, with another gap and another ranking of the magnetic orders.", "r²SCAN puts the filled 5f levels of plutonium too high and the empty ones too low, so the real gap may be much wider than r²SCAN's, as it was by 1.5 to 2 eV in our tests of three dioxides.", "With spin–orbit coupling a gap in r²SCAN is usually too narrow, so it needn't be nearer the real one than the gap without.", "r²SCAN can choose the wrong magnetic order, or give one to a crystal that really has none."], "caution": "Some of these results are doubtful; see the notes after them.", "structure": {"cell": {"a": 5.391, "b": 9.378, "c": 5.622, "beta": 108.27}, "sites": [["Na", "2a", 0, 0, 0], ["Na", "4g", 0, 0.3206, 0], ["Li", "4h", 0, 0.1679, 0.5], ["Pu", "2d", 0, 0.5, 0.5], ["O", "4i", 0.2672, 0, 0.7127], ["O", "8j", 0.2256, 0.3462, 0.7122]], "relaxed_in": "r²SCAN", "starting_structure": "a calculated one from the Alexandria database"}, "values": {"electron_mass_mₑ": 9.4, "electron_masses_by_direction_mₑ": {"along b": 6.3, "at 3° from a": 8.2, "at 3° from the normal to the ab plane": 24}, "electron_density_of_states_mass_mₑ": 6.3, "effective_density_of_conduction_states_at_300_K_per_cm3": 4e+20, "conduction_bottom_at": "zone-boundary point k = (0, 0, 0.5)", "distance_to_the_next_conduction_band_of_its_spin_eV": 0.02, "distance_to_the_conduction_bottom_of_the_other_spin_eV": 0.17, "hole_mass_mₑ": 3.8, "hole_masses_by_direction_mₑ": {"at 13° from [10−1]": 1.9, "at 10° from [101]": 6.2, "along b": 8.2}, "hole_density_of_states_mass_mₑ": 5.2, "effective_density_of_valence_states_at_300_K_per_cm3": 3e+20, "valence_top_at": "near k = (0.43, 0, −0.4)", "distance_to_the_next_valence_band_of_its_spin_eV": 0.07, "distance_to_the_valence_top_of_the_other_spin_eV": 0.12}, "ground_state": {"method": "r²SCAN", "program": "dft", "energy_above_hull_meV_per_atom": 8, "magnetic_order": "ferromagnetic", "kind_of_order_is_decided_in_this_method": false}, "notes_on_the_results": {"notes": ["The remaining notes are on the crystal's structure and ground state.", "The ground state's moments on plutonium are the spins alone, without the orbital moments that spin–orbit coupling brings. The real moments on plutonium, and their order, may be quite different, or they may vanish.", "The magnetic order is undecided, since the lowest states are too close to rank with confidence.", "The gap depends on the order: in r²SCAN and on the same k-points, another state, with opposed spins and no net moment, has a gap that is 0.05 eV wider."], "on_the_method": {"known_error": "We have no test on magnets or on bands as narrow as its electrons' and holes', whose masses depend strongly on the functional, and whose real carriers often hop as small polarons."}}, "run_times": {"this_property": ["r²SCAN single point with band energies, 6 runs (12 atoms, 288 k-points, spin-polarised): from 12 s (bands at 1 k-point) to 39 s (bands at 320 k-points) on 16 vCPUs, summing to 2.4 min.", "BoltzTraP2, band interpolation and Boltzmann transport (12 atoms, 15 bands, 646 irreducible k-points): 18 s on 4 vCPUs (AMD EPYC).", "Together these used 39 vCPU-minutes."]}}